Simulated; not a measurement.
{"reaction": "Cu(acac)(PMe3) → Cu(acac) + PMe3", "what": "Loss of PMe3 from (acetylacetonato)(trimethylphosphine)copper as a neutral molecule, in the gas", "ligands": {"acac": "acetylacetonato", "PMe3": "trimethylphosphine"}, "about": "Each species is calculated as one uncharged molecule in vacuum, in its lowest form found, whatever its form in a real solid, liquid or vapour. Molecules are chosen to fill series, and some have never been made.", "series": ["Loss of L from Cu(acac)L as a neutral molecule, in the gas", "Loss of PMe3 from Cu(PMe3)Z as a neutral molecule, in the gas"], "method": {"program": "The DFT code, in Gaussian basis sets, with all electrons and scalar relativity (X2C).", "structures": "Shapes, conformers and spins were searched with the learned potential OrbMol-v2. The lowest few of each spin were then relaxed in PBE0-D3(BJ), which also gave the harmonic vibrations. That used x2c-TZVPPall on C and H, and the energies' basis on other atoms.", "energies": "Single points on those structures, each with a search for lower electronic states, in x2c-TZVPPall (quadruple zeta from K on) with added diffuse functions, and with no counterpoise correction. Open shells are unrestricted, and so is a singlet where that lowers it. Each species has the spin that is lowest in ωB97M-V, which is the main method. ωB97M(2) is a double hybrid. Its second-order term can fail badly for a partly filled d shell, above all in the first row.", "CCSD(T)": "On restricted Hartree–Fock orbitals, in x2c-TZVPPall, plus MP2's change on going to x2c-QZVPPall with added diffuse functions. Hf to Hg instead have cc-pwCVTZ-PP and cc-pwCVQZ-PP, with core potentials. The valence is correlated, with any shells just under it, and the rest is frozen. It isn't extrapolated to a complete basis.", "thermal_terms": "An ideal gas at 1 bar, of rigid rotors with PBE0-D3(BJ)'s unscaled harmonic vibrations. The entropy of modes under about 100 cm⁻¹ is damped by Grimme's formula. Only one conformer counts, so entropies and free energies of floppy molecules are rough. All the methods share these terms, and the spin–orbit shift.", "charges_and_bond_orders": "Intrinsic charges and spin populations come from the DFT code's own form of intrinsic atomic orbitals, and bond orders are Wiberg–Mayer indices in similar orbitals.", "spin_orbit_coupling": "Only degenerate radicals' first-order lowering is counted, from their PBE0 orbitals, or for a free atom from the DFT code's built-in PBE atom."}, "check_against_measurements": "On 25 measured binding enthalpies of neutral ligands (mostly CO on transition metals, and amines and ethers on group 13), ωB97M-V is off by a mean of 13 kJ/mol (12%), and misses the marks that were set beforehand. Its changes between like molecules are 52% off, and 23 of the 27 clear ones have the right sign. The other methods' mean errors are PBE0-D3(BJ) 14% (a miss), r²SCAN-D4 17% (a miss), ωB97M(2) 27% (a miss), CCSD(T) 9.9% on 18. CCSD(T)'s leaves out 2 cases with a free Cu atom or opposed spins, withheld by a rule made after this check showed that such values can be far off.", "check_of_the_search": "Of 139 random reactions that were searched again, with 2.5 times the effort and other random starts, 0 of 263 species and 2 of 32 saddles came out over 4 kJ/mol lower. The largest fall in a barrier was 41 kJ/mol (13%). The reaction enthalpies moved by a mean of 0.1 kJ/mol (0.04%). That leaves out 1 whose repeat hadn't ended.", "products_less_reactants": {"enthalpy_at_298_K_kJ_per_mol": {"ωB97M-V": 165.5, "PBE0-D3(BJ)": 177.7, "r²SCAN-D4": 200.1, "ωB97M(2)": 187.1, "CCSD(T)": 174.0}, "agreement": "The 5 values agree on its sign. They span 35 kJ/mol, or 21% of ωB97M-V's.", "its_parts_kJ_per_mol": {"ωB97M-V electronic energy": 172.2, "spin–orbit shift": 0.0, "PBE0-D3(BJ) zero-point energy": -4.6, "heating to 298 K": -2.1}, "PBE0-D3(BJ)_entropy_at_298_K_J_per_mol_K": 146, "ωB97M-V_Gibbs_energy_at_1_bar_kJ_per_mol": {"298 K": 122, "500 K": 90, "700 K": 58}, "D3(BJ)_dispersion's_part_of_PBE0's_value_kJ_per_mol": 13.2}, "the_broken_bond_in_PBE0-D3(BJ)": {"ligand": "PMe3", "distances_Å": {"Cu–P": 2.122}, "bond_order": 0.55, "relaxed_force_constant_N_per_m": 174, "ligand's_intrinsic_charge_e": 0.16, "ligand's_Bader_charge_e": 0.22, "electronic_energy_to_part_the_unrelaxed_fragments_kJ_per_mol": 207, "their_relaxation_afterwards_kJ_per_mol": {"the rest": -21, "the ligand": -3}}, "ceilings_on_the_rate": {"method": "A rough ceiling, as no path was searched: the equilibrium constant, times the rate at which the two products would rejoin if every collision of hard spheres 5 Å across did so, and at most kT/h. A barrier to rejoining, a change of spin or the need to line up makes the real rate lower, perhaps by powers of ten. It's the forward rate alone, in the high-pressure limit, so a small molecule at a reactor's pressure can be far slower, and a surface far faster. The rates aren't checked against measurements, and an error of 10 kJ/mol changes one 8-fold at 300 °C. The methods share their entropies, whose error can be tenfold too, and isn't in the spread.", "200 °C": {"log10_of_the_rate_per_s": {"ωB97M-V": -0.7, "PBE0-D3(BJ)": -2.0, "r²SCAN-D4": -4.5, "ωB97M(2)": -3.1, "CCSD(T)": -1.6}, "spread_across_methods_in_powers_of_ten": 3.8, "in_ωB97M-V": {"set_by": "the products' parting", "ΔH_kJ_per_mol": 163, "log10_of_the_prefactor_of_exp(−ΔH/RT)_per_s": 17.3}}, "300 °C": {"log10_of_the_rate_per_s": {"ωB97M-V": 2.6, "PBE0-D3(BJ)": 1.4, "r²SCAN-D4": -0.6, "ωB97M(2)": 0.6, "CCSD(T)": 1.8}, "spread_across_methods_in_powers_of_ten": 3.2, "in_ωB97M-V": {"set_by": "the products' parting", "ΔH_kJ_per_mol": 161, "log10_of_the_prefactor_of_exp(−ΔH/RT)_per_s": 17.2}}, "400 °C": {"log10_of_the_rate_per_s": {"ωB97M-V": 4.8, "PBE0-D3(BJ)": 3.9, "r²SCAN-D4": 2.1, "ωB97M(2)": 3.1, "CCSD(T)": 4.1}, "spread_across_methods_in_powers_of_ten": 2.7, "in_ωB97M-V": {"set_by": "the products' parting", "ΔH_kJ_per_mol": 160, "log10_of_the_prefactor_of_exp(−ΔH/RT)_per_s": 17.2}}}, "species": [{"species": "Cu(acac)(PMe3)", "name": "(acetylacetonato)(trimethylphosphine)copper", "formula": "C8H16CuO2P", "spin": "singlet", "starts_relaxed": {"by the learned potential": 48, "by DFT, until clearly higher": 1}, "in_PBE0-D3(BJ)": {"bonds_to_the_centre": [{"ligand": "acac", "count": 1, "binds": "by 2 of its 2 possible donor atoms", "distances_Å": {"Cu–O": [1.961, 1.961]}, "sum_of_those_bonds'_orders": 0.4, "ligand's_intrinsic_charge_e": -0.79}, {"ligand": "PMe3", "count": 1, "distances_Å": {"Cu–P": 2.122}, "bond_order": 0.55, "relaxed_force_constant_N_per_m": 174, "ligand's_intrinsic_charge_e": 0.16}], "angles_degrees": {"O–Cu–O": [95], "O–Cu–P": [133]}, "centre's_charge_e": {"intrinsic": 0.63, "Bader": 0.54}, "dipole_moment_D": 3.49, "highest_filled_level_eV": -5.52, "orbital_gap_eV": 5.09, "zero_point_energy_kJ_per_mol": 595.5, "entropy_at_298_K_J_per_mol_K": 558, "strongest_harmonic_infrared_bands_[cm⁻¹,km/mol]": [[975, 140], [1453, 166], [1515, 213], [1568, 406], [1657, 615]], "atoms_Å": "Cu 0.000 0.000 0.000; C 0.488 -0.992 4.086; C -0.164 -0.572 2.796; O 0.600 -0.518 1.794; C -1.535 -0.279 2.806; C -2.295 0.125 1.700; C -3.761 0.397 1.900; O -1.867 0.289 0.525; H 1.300 -0.300 4.317; H 0.936 -1.979 3.953; H -0.209 -1.022 4.921; H -2.051 -0.372 3.751; H -4.338 -0.255 1.241; H -4.082 0.245 2.929; H -3.977 1.425 1.602; C 0.996 -1.329 -2.887; P 1.013 0.176 -1.856; C 2.794 0.572 -1.791; C 0.391 1.439 -3.018; H -0.035 -1.608 -3.104; H 1.462 -2.148 -2.339; H 1.532 -1.172 -3.826; H 2.933 1.528 -1.287; H 3.230 0.624 -2.791; H 3.309 -0.192 -1.209; H 0.962 1.443 -3.949; H 0.456 2.422 -2.551; H -0.659 1.239 -3.235"}}, {"species": "Cu(acac)", "name": "(acetylacetonato)copper", "formula": "C5H7CuO2", "spin": "singlet", "spins_tried": ["singlet", "triplet"], "starts_relaxed": {"by the learned potential": 30, "by DFT, until clearly higher": 2}, "in_PBE0-D3(BJ)": {"bonds_to_the_centre": [{"ligand": "acac", "count": 1, "binds": "by 2 of its 2 possible donor atoms", "distances_Å": {"Cu–O": [1.877, 1.877]}, "sum_of_those_bonds'_orders": 0.59, "ligand's_intrinsic_charge_e": -0.72}], "angles_degrees": {"O–Cu–O": [115]}, "centre's_charge_e": {"intrinsic": 0.71, "Bader": 0.69}, "dipole_moment_D": 0.89, "highest_filled_level_eV": -5.9, "orbital_gap_eV": 4.65, "zero_point_energy_kJ_per_mol": 295.5, "entropy_at_298_K_J_per_mol_K": 389, "strongest_harmonic_infrared_bands_[cm⁻¹,km/mol]": [[1438, 440], [1470, 78], [1496, 187], [1552, 335], [1607, 384]], "atoms_Å": "Cu 0.000 0.000 0.000; C -3.545 -0.303 1.868; C -2.378 0.107 1.014; O -1.358 -0.647 1.123; C -2.526 1.251 0.203; C -1.638 1.881 -0.692; C -2.121 3.107 -1.413; O -0.445 1.539 -0.979; H -4.401 0.359 1.760; H -3.230 -0.323 2.913; H -3.837 -1.321 1.603; H -3.492 1.729 0.281; H -1.451 3.939 -1.186; H -3.139 3.381 -1.148; H -2.060 2.933 -2.489"}}, {"species": "PMe3", "name": "trimethylphosphine", "formula": "C3H9P", "smiles": "CP(C)C", "spin": "singlet"}], "run_times": ["search over shapes, conformers and spins, with the learned potential OrbMol-v2, 3 runs (13 to 28 atoms): 17 to 140 s each on 4 vCPUs (AMD EPYC).", "PBE0-D3(BJ) relaxations and vibrations, in the DFT code (28 atoms): 220 s on 16 vCPUs (AMD EPYC).", "single points in four functionals, with PBE0's charges and bond orders, in the DFT code (28 atoms): 145 s on 16 vCPUs (AMD EPYC).", "PBE0-D3(BJ) relaxations and vibrations, in the DFT code (15 atoms): 197 s on 8 vCPUs (AMD EPYC).", "single points in four functionals, with PBE0's charges and bond orders, in the DFT code (15 atoms): 237 s on 8 vCPUs (AMD EPYC).", "PBE0-D3(BJ) relaxations and vibrations, in the DFT code (13 atoms): 23 s on 4 vCPUs (AMD EPYC).", "single points in four functionals, with PBE0's charges and bond orders, in the DFT code (13 atoms): 56 s on 4 vCPUs (AMD EPYC).", "CCSD(T) in a triple-zeta basis, and MP2 in a quadruple-zeta one, in the DFT code (28 atoms): 41 s on one H200.", "CCSD(T) in a triple-zeta basis, and MP2 in a quadruple-zeta one, in the DFT code, 2 runs (13 to 15 atoms): 18 to 225 s each on 16 vCPUs (AMD EPYC).", "PBE0-D3(BJ) single points of the two unrelaxed fragments, in the DFT code (15 atoms): 23 s on 8 vCPUs (AMD EPYC)."]}